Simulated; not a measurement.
{"formula": "RbSrBr2Cl", "space_group": "Cmcm", "property": "band gap", "method": {"name": "HSE06, without phonons or spin–orbit coupling, but for the values that name the coupling", "program": "dft"}, "structure": {"cell": {"a": 4.452, "b": 14.485, "c": 10.643}, "sites": [["Rb", "4c", 0, 0.2633, 0.25], ["Sr", "4a", 0, 0, 0], ["Br", "8f", 0, 0.3622, 0.5578], ["Cl", "4c", 0, 0.9282, 0.25]], "relaxed_in": "r²SCAN+rVV10", "starting_structure": "a calculated one, made by putting other elements into a structure from the Materials Project or the Crystallography Open Database and relaxing it with the learned potential PET-OMat"}, "values": {"band_gap_eV": 5.84, "gap_type": "direct", "valence_top_at": "Γ", "conduction_bottom_at": "Γ", "least_direct_gap_eV": 5.84, "band_gap_with_spin_orbit_eV": 5.76}, "ground_state": {"method": "r²SCAN+rVV10", "program": "dft", "energy_above_hull_meV_per_atom": 19, "band_gap_eV": 5.22, "magnetic_order": "none"}, "notes_on_the_results": {"notes": ["The gap with spin–orbit coupling is HSE06's, less the 0.08 eV that the coupling takes from the gap in r²SCAN on this structure."], "on_the_method": {"known_error": "In our tests on ten ionic halides to which it gave 4 to 6 eV, HSE06 was 1.1 to 2.6 eV narrower than the measured band gap."}}, "run_times": {"this_property": ["HSE06 single point with band energies (10 atoms, 24 k-points, bands at 3 k-points): 12 s on 16 vCPUs (Intel Xeon).", "r²SCAN single point, 2 runs (10 atoms): 14 s (45 k-points) and 27 s (120 k-points) on 4 vCPUs (Intel Xeon).", "r²SCAN single point with band energies (10 atoms, 45 k-points, bands at 62 k-points): 5 s on 16 vCPUs (AMD EPYC).", "r²SCAN single point with band energies (10 atoms, 45 k-points, bands at 4 k-points): 8 s on 4 vCPUs (Intel Xeon).", "r²SCAN+SOC single point with band energies (10 atoms, 45 k-points, with a search for the band edges over many further k-points): 25 s on 16 vCPUs (Intel Xeon).", "Together these used 14 vCPU-minutes.", "Of these, the runs added for a study of the band edges with spin–orbit coupling (methods run: r²SCAN, r²SCAN+SOC) used 11 vCPU-minutes.", "A calculation may also rest on runs that weren't added for it."]}}